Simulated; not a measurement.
{"formula": "HfFe4P12", "space_group": "Im-3", "property": "optical response and colour of a metal", "method": {"name": "r²SCAN", "program": "dft", "known_error": "In our tests on 21 metals, its reflectance near 633 nm missed the measured one by 4 percentage points in the median, but by 19 to 28 in copper, TiN and AuAl₂, and in an earlier test by 38 in VN."}, "notes": ["The spectrum is that of independent particles, without local fields or spin–orbit coupling. The free electrons' damping isn't calculated, but taken as 0.1 eV. The transitions between bands are smeared by 0.1 eV, and their lifetimes, which would smooth peaks and dips, are left out.", "A reflectance is a flat surface's at normal incidence, and the colour is that of its mirror reflection in daylight. They and ε are means over polarisations. The film is free-standing and has that mean ε, and the sunlight is AM1.5G. The sphere is far smaller than the wavelength, and a value for a range is a mean over photon energy. The dip is the lowest clear local minimum from 390 to 750 nm, and its place is only rough.", "The remaining notes are on the crystal's structure and ground state.", "r²SCAN puts the magnetic metals Cr, Fe and Co too low in energy beside many of their compounds, so one that has been made can seem unstable, most of all where that element is among its competing phases."], "caution": "Some of these results are doubtful; see the notes after them.", "structure": {"cell": {"a": 7.712}, "sites": [["Hf", "2a", 0, 0, 0], ["Fe", "8c", 0.25, 0.25, 0.25], ["P", "24g", 0, 0.1483, 0.3476]], "relaxed_in": "r²SCAN", "starting_structure": "a calculated one from the Alexandria database"}, "values": {"unscreened_plasma_energy_of_free_electrons_eV": null, "lowest_plasmon_eV": null, "interband_onset_eV": 0.82, "reflectance_percent": {"450 nm": 46, "550 nm": 45, "633 nm": 47, "650 nm": 47}, "permittivity_at_633_nm": {"ε1": 18, "ε2": 16}, "dip_in_reflectance": {"wavelength_nm": 550, "reflectance_percent": 45}, "interband_ε2": {"0.5 eV": 0.07, "0.75 eV": 0.21, "1 eV": 16, "1.25 eV": 23, "1.5 eV": 17, "2 eV": 17, "3 eV": 20, "5 eV": 19}, "colour_CIELAB": {"L*": 73, "a*": 1, "b*": -1, "C*": 1}, "sunlight_absorbed_by_an_opaque_piece_percent": 52, "daylight_through_a_10_nm_film_percent": 25, "absorption_of_a_small_sphere_in_water_um2_per_um3": {"400 to 700 nm": 6.3, "700 to 1350 nm": 2.7}, "mean_interband_ε2_from_800_to_2500_nm": 12}, "ground_state": {"method": "r²SCAN", "program": "dft", "energy_above_hull_meV_per_atom": 86, "magnetic_order": "none"}, "notes_on_the_results": {"notes": ["In this method it is a semimetal, whose few free carriers depend on how the Fermi level is smeared. Their plasma energy comes out about 0.8 eV, which is too rough to count as a value, and the plasmon gets none either.", "Up to 8 eV, the mean ε₂ of the transitions between bands has local peaks of 25 at 1.2 eV and 25 at 4.4 eV. It first reaches 1 at 0.82 eV.", "The absorption of a small sphere of it in water has no strong, clear peak between 0.5 and 5 eV, but rises to 28 μm² per μm³ by 5 eV. The sphere's plasmon needs ε₁ near −3.5 and a small ε₂."]}, "run_times": {"this_property": ["r²SCAN single point with independent-particle optics (17 atoms, 256 k-points, 172 bands, k·p interpolation between the k-points): 1.8 min on 4 vCPUs (Intel Xeon)."]}}